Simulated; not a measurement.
{"formula": "TmFe5P3", "space_group": "Pnma", "property": "orbital make-up of the electronic states", "method": {"name": "r²SCAN, with Löwdin's projections of the states", "program": "our DFT code", "known_error": "In our tests on 61 crystals, our DFT code and VASP agreed within 0.05 eV on a centre and 1 point on a share nine times in ten, but another choice of orbitals often changes a share by 10 to 60% of itself, and typically moves a centre by 0.1 eV, or by 0.3 for an early metal's d and 0.7 for a metal's p."}, "notes": ["Our DFT code projects the states on free atoms' orbitals, made orthogonal by Löwdin's method, and our own script averages over energy, so counts and shares are approximate.", "A shell's centre is the mean energy of the middle 80% of its filled states, over all its element's atoms, and its marks are the means around their 10% and 90% points. Its count includes its share of the bonds, so a formally empty shell has one too.", "Energies are from the Fermi level, and states are counted down to −12 eV, or −17 for Tm 5d and P 3p. A shell may have gaps between its marks, so its centre is a mean and needn't be a level. Weight in a distant band can pull a mark far out, and the centre too.", "Densities of states are of both spins, and are converged to about 5%, except beside narrow peaks and in dips. Those at the Fermi level are averaged over about 0.1 eV, so beside a steep edge they take in its tail.", "The rest of the states lies in shells that aren't named, such as most elements' outer s, or in no orbital, as between the atoms. Most metals' empty p shells aren't projected on, so their neighbours' counts and shares take in part of that weight.", "The d shell of Tm is wide enough to take in part of the neighbours' states, so its weight in the filled states and at the Fermi level can be too high.", "The remaining notes are on the crystal's structure and ground state.", "Tm is calculated as trivalent, with its 4f electrons held in the core, so their moment and levels are left out. Its PAW file is pslibrary's, regenerated with an added f projector that was set by agreement with VASP.", "r²SCAN puts the magnetic metals Cr, Fe and Co too low in energy beside many of their compounds, so one that has been made can seem unstable, most of all where that element is among its competing phases.", "r²SCAN can give a metal moments that are too large, or that the real one lacks, and can choose the wrong order."], "structure": {"cell": {"a": 12.233, "b": 3.598, "c": 10.688}, "sites": [["Tm", "4c", 0.2079, 0.25, 0.0865], ["Fe", "4c", 0.1833, 0.25, 0.7888], ["Fe", "4c", 0.1904, 0.25, 0.3799], ["Fe", "4c", 0.4348, 0.25, 0.963], ["Fe", "4c", 0.4763, 0.25, 0.2203], ["Fe", "4c", 0.4958, 0.25, 0.5891], ["P", "4c", 0.1169, 0.25, 0.5877], ["P", "4c", 0.3781, 0.25, 0.761], ["P", "4c", 0.3793, 0.25, 0.4126]], "relaxed_in": "r²SCAN", "starting_structure": "a calculated one from the Materials Project"}, "values": {"filled_shells": {"Tm 5d": {"electrons_per_atom": 2.5, "centre_eV": null, "lower_mark_eV": null, "upper_mark_eV": -0.8}, "Fe 3d": {"electrons_per_atom": 6.8, "centre_eV": -3.03, "lower_mark_eV": -5.4, "upper_mark_eV": -0.9}, "P 3p": {"electrons_per_atom": 3.9, "centre_eV": -5.22, "lower_mark_eV": -7.3, "upper_mark_eV": -1.9}}, "states_at_the_fermi_level_per_eV_per_atom": 0.46, "mean_states_per_eV_per_atom_in_ranges_from_the_fermi_level": {"−1.5 to 0 eV": 0.57, "−0.3 to 0 eV": 0.43, "0 to 0.3 eV": 0.52, "0 to 1.5 eV": 0.81}, "shares_at_the_fermi_level_percent": {"Fe 3d": 76, "P 3p": 10, "Tm 5d": 7, "the rest": 7}, "states_at_the_fermi_level_per_eV_per_atom_of_its_element": {"Tm 5d": 0.27, "Fe 3d": 0.63, "P 3p": 0.14}}, "ground_state": {"method": "r²SCAN", "program": "our DFT code", "energy_above_hull_meV_per_atom": 8, "magnetic_order_without_4f_moments": "antiferromagnetic"}, "notes_on_the_results": {"notes": ["Part of Tm 5d lies far down, among the s bands, which pull its lower mark down to −10.5 eV, and can pull its centre too, which comes out at −3.91 eV, so neither is given as a value.", "Within 1.5 eV of the Fermi level the density of states, per eV and atom and averaged over about 0.1 eV, is highest (1.02) at +0.65 eV. Within 1.5 eV of the Fermi level it is lowest (0.40) at −0.30 eV."]}, "run_times": {"this_property": ["Our DFT code, r²SCAN single point with density of states (36 atoms, 120 k-points, 648-point k-mesh for the density of states, spin-polarised): 11 min on 16 vCPUs (AMD EPYC)."]}}